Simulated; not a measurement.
{"formula": "SrCeV2O8", "space_group": "I-4m2", "property": "spin–orbit splittings at the band edges", "method": {"name": "r²SCAN with spin–orbit coupling", "program": "dft", "known_error": "In our tests on 11 semiconductors with no atom heavier than tellurium, r²SCAN's split-off energies were typically 5% under the measured ones (in Carrier and Wei, arXiv:cond-mat/0403409), while its gaps are usually too narrow, and its spin splittings have had only one test against measurement (Sakano et al., arXiv:1205.3005)."}, "notes": ["The bands, and so the gap, were made self-consistent with spin–orbit coupling, with no atom moved.", "Coordinates of k are in the reciprocal axes of the conventional cell.", "The remaining notes are on the crystal's structure and ground state.", "The gap in r²SCAN is typically 20 to 30% too narrow, by our tests."], "structure": {"cell": {"a": 7.351, "c": 6.404}, "sites": [["Sr", "2a", 0, 0, 0], ["Ce", "2c", 0, 0.5, 0.25], ["V", "2b", 0, 0, 0.5], ["V", "2d", 0, 0.5, 0.75], ["O", "8i", 0.1873, 0, 0.6594], ["O", "8i", 0.328, 0, 0.0711]], "relaxed_in": "r²SCAN", "starting_structure": "a calculated one, made by putting other elements into a structure from the Materials Project or the Crystallography Open Database and relaxing it with the learned potential PET-OMat"}, "values": {"r²SCAN_gap_without_the_coupling_eV": 1.82, "r²SCAN_gap_with_the_coupling_eV": 1.68, "valence_top_at": "near k = (0.03, 0.01, 0.17)", "conduction_bottom_at": "near k = (0.05, 0.02, 0.01)", "valence_spin_splitting_meV": 0, "valence_spin_splitting_coefficient_α_eV_Å": "under 0.05", "conduction_spin_splitting_meV": 3, "conduction_spin_splitting_coefficient_α_eV_Å": "under 0.05"}, "ground_state": {"method": "r²SCAN", "program": "dft", "energy_above_hull_meV_per_atom": 0, "magnetic_order": "none"}, "notes_on_the_results": {"notes": ["Without the coupling, the valence edge at Γ has three levels within 196 meV. With it, the second pair of levels there lies 196 meV lower than the first, and the third 197 meV lower. The closest fit to one threefold level has a split-off energy of under 1 meV. That doesn't count as a value, since unrelated levels can fit so small an energy by chance.", "Without the coupling, the conduction edge isn't a threefold level that lies clear of the other bands, so it gets no split-off energy.", "Spins at the valence edge: the band's two branches lie within 1 meV of each other. Near Γ they have no splitting that is linear in k, or one with a coefficient under 0.05 eV Å. The fit gives about 0.006, which is too small to be resolved here.", "Spins at the conduction edge: the band's two branches lie 2.5 meV apart. The edge lies 0.046 Å⁻¹ from Γ, where time reversal makes them meet, and under 1 meV lower than the band there. Near Γ they have no splitting that is linear in k, or one with a coefficient under 0.05 eV Å. The fit gives about 0.027, which is too small to be resolved here."]}, "run_times": {"this_property": ["r²SCAN+SOC single point with band energies (12 atoms, 45 k-points, with a search for the band edges over many further k-points): 26 s on 16 vCPUs (Intel Xeon)."]}}